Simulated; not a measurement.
{"material": "amorphous P₀.₈Mg₀.₂O₂.₂ on monolayer MoS₂", "family": "amorphous insulators on monolayer channels", "design": {"channel": "MoS2", "host": "P", "guest": "Mg", "share": 0.2, "nitrogen": 0}, "what": "one periodic stack of amorphous P₀.₈Mg₀.₂O₂.₂ and monolayer MoS₂, with two interfaces", "formula": "Mg8Mo12H8O92P32S24", "method": "A stack is periodic, with one perfect trigonal prismatic sheet of 12 formula units between the two faces of a film of the insulator. The film was melted and quenched alone by the learned potential PET-MAD, with every mass set to 25 u, and four hydrogens on each face, which extra anions balance (two H₂O in an oxide). Restraints kept it within 21 Å, the anions apart, and each hydrogen on an anion near its face. That potential, with D3's dispersion, laid the sheet on the film and set the stack's height. Then r²SCAN+rVV10 relaxed its atoms for up to about eight steps at Γ, and r²SCAN at one other k-point lined up the sheet and the film's middle by the potentials at their atoms. The insulator's edges are medians over 5 cells of the glass alone, which PET-MAD quenched and r²SCAN relaxed. They are from PBE0 with 1/ε∞ of exact exchange, in one snapshot of PET-MAD's zero-point and 300 K vibrations. The sheet is cut from the 2H crystal, as r²SCAN+rVV10 relaxes that. Its edges are the free sheet's in HSE06, each moved as spin–orbit coupling moves r²SCAN's. The code is our DFT code, but for the crystal, the spin–orbit shifts and the glass's ε∞, which are VASP's.", "check_against_measurements": {"summary": "This method failed its check, against 20 barriers for holes by photoemission on MoS₂ and WS₂ of one or more layers. A change of insulator was 1.31 eV off (root mean square), where 0.5 was allowed and predicting no change gives 1.28. The values were 1.0 eV off, and the worst, one each of TiO₂ and ZnO, 2.5 eV. Three changes of channel on silica were 0.95 eV off, against 0.57. Six conduction edges by internal photoemission were from 0.4 eV too low to 1.4 eV too high. These figures are from before hydrogen was tethered to the anions in the melt. The channel's gap, which the barrier for electrons subtracts, is unchecked, as are the density, the permittivity and the bonds.", "properties": {}}, "caveats": ["The barriers rest on the dipoles of the film's faces, which the potential and the assumed amount of hydrogen set, and the standard errors leave that out. The potential feels no long-range field, and nothing keeps a film unpolarised. So a stack's barriers are for the film's middle, between faces whose own can differ by 2 eV. An insulator that is grown on a sheet may meet it quite differently, and its screening of the sheet's gap isn't included.", "A stack has a gap if r²SCAN gives it over 0.3 eV at its one k-point. The others are averaged in, and the mean is unsound if they are the majority.", "By our own rule, a cell is partly crystallised if its cations' strongest Bragg peak is over half a perfect crystal's. Glassy ones have 0.15 to 0.4 of it, and some lie between.", "The hybrid's gaps of these glasses can miss those of real films by about 2 eV either way. Silica's is 9.9 eV against a measured 8.9 (Afanas'ev and Stesmans, 2000).", "The quick quench leaves defects in some films, such as molecules of water, or silicon with under four anions."], "this_stack": {"electron_barrier_ev": 3.31, "hole_barrier_ev": 3.773, "r2scan_gap_at_one_k_point_ev": 2.136}, "mean_of_all_stacks": {"electron_barrier_ev": 2.869, "hole_barrier_ev": 4.214, "percent_with_a_gap": 75.0}, "partly_crystallised": false, "strongest_bragg_peak_of_the_cations": 0.253, "closest_pair_across_without_hydrogen": {"atoms": "S–O", "angstrom": 2.93}, "hydrogens_on_no_anion": 0, "oxygens_with_two_or_more_hydrogens": 2, "quench_ps": 15.3, "structure_from_learned_potential": {"lattice_angstrom": [[11.0, 0.0, 0.0], [-5.5, 9.526, 0.0], [0.0, 0.0, 27.62]], "sites_fractional": [["Mo", 0.1651, 0.6667, 0.0615], ["S", 0.831, 0.3324, 0.0055], ["S", 0.832, 0.3344, 0.1179], ["Mo", 0.3317, 0.0001, 0.0619], ["S", 0.9982, 0.6673, 0.0052], ["S", 0.9972, 0.6671, 0.1169], ["Mo", 0.1659, 0.1671, 0.0621], ["S", 0.8312, 0.8347, 0.0069], ["S", 0.8314, 0.833, 0.1188], ["Mo", 0.3315, 0.4995, 0.0617], ["S", 0.9981, 0.1655, 0.0062], ["S", 0.9995, 0.1681, 0.1186], ["Mo", 0.4973, 0.8328, 0.0623], ["S", 0.1651, 0.4997, 0.0052], ["S", 0.1652, 0.5003, 0.1179], ["Mo", 0.4973, 0.3331, 0.0617], ["S", 0.1656, 0.0008, 0.0057], ["S", 0.1656, 0.0006, 0.1182], ["Mo", 0.6636, 0.6663, 0.0621], ["S", 0.3313, 0.3332, 0.0054], ["S", 0.3319, 0.334, 0.1181], ["Mo", 0.8312, 0.0004, 0.0629], ["S", 0.4979, 0.6672, 0.0057], ["S", 0.4969, 0.666, 0.1183], ["Mo", 0.664, 0.1665, 0.0622], ["S", 0.3323, 0.834, 0.0056], ["S", 0.3306, 0.8333, 0.1181], ["Mo", 0.8304, 0.4998, 0.0613], ["S", 0.4981, 0.1665, 0.0056], ["S", 0.4974, 0.1673, 0.1183], ["Mo", 0.9987, 0.8343, 0.0618], ["S", 0.6638, 0.5003, 0.0053], ["S", 0.6637, 0.4997, 0.1177], ["Mo", 0.9985, 0.3333, 0.0618], ["S", 0.6645, 0.9999, 0.0066], ["S", 0.6633, 1.0, 0.1188], ["O", 0.4205, 0.5345, 0.5796], ["Mg", 0.111, 0.0128, 0.803], ["P", 0.8071, 0.932, 0.3174], ["O", 0.723, 0.6045, 0.8375], ["P", 0.5496, 0.1115, 0.4011], ["P", 0.3728, 0.5362, 0.6335], ["P", 0.853, 0.3092, 0.4029], ["P", 0.9548, 0.1706, 0.8361], ["Mg", 0.8713, 0.9258, 0.4266], ["P", 0.57, 0.1608, 0.6947], ["O", 0.3484, 0.382, 0.6487], ["O", 0.2383, 0.535, 0.6371], ["O", 0.2662, 0.2014, 0.496], ["O", 0.1829, 0.5449, 0.5403], ["O", 0.5193, 0.1549, 0.6463], ["O", 0.2072, 0.6933, 0.2946], ["O", 0.3137, 0.896, 0.7729], ["O", 0.1098, 0.8872, 0.6594], ["P", 0.2198, 0.5185, 0.4913], ["O", 0.2182, 0.9471, 0.4133], ["O", 0.9452, 0.9764, 0.6535], ["O", 0.9064, 0.1774, 0.8906], ["O", 0.7858, 0.4938, 0.7687], ["O", 0.4964, 0.6394, 0.6616], ["Mg", 0.5744, 0.7119, 0.7232], ["O", 0.7392, 0.0048, 0.6261], ["O", 0.304, 0.1787, 0.7786], ["O", 0.921, 0.5278, 0.5579], ["O", 0.2727, 0.1254, 0.3483], ["O", 0.9015, 0.3405, 0.456], ["O", 0.0609, 0.7037, 0.4909], ["O", 0.0205, 0.9754, 0.375], ["O", 0.6131, 0.5818, 0.7553], ["O", 0.645, 0.0674, 0.8896], ["P", 0.6817, 0.3669, 0.3478], ["Mg", 0.2084, 0.772, 0.4438], ["P", 0.9338, 0.6321, 0.5214], ["O", 0.5807, 0.466, 0.4384], ["O", 0.0533, 0.9835, 0.7351], ["O", 0.7142, 0.1606, 0.4014], ["O", 0.3796, 0.5489, 0.4936], ["O", 0.4361, 0.7657, 0.744], ["O", 0.1068, 0.6777, 0.3824], ["O", 0.5463, 0.6449, 0.3273], ["P", 0.1209, 0.756, 0.6797], ["O", 0.9584, 0.3175, 0.3685], ["O", 0.3743, 0.8818, 0.484], ["O", 0.1455, 0.2329, 0.3061], ["O", 0.5579, 0.7783, 0.5406], ["O", 0.0784, 0.654, 0.6408], ["O", 0.9764, 0.3888, 0.724], ["O", 0.1773, 0.346, 0.7492], ["O", 0.4617, 0.6367, 0.8652], ["P", 0.0754, 0.9958, 0.6828], ["O", 0.7444, 0.904, 0.9075], ["P", 0.532, 0.5102, 0.3163], ["O", 0.7226, 0.3244, 0.3032], ["O", 0.5242, 0.2386, 0.7326], ["P", 0.7587, 0.0286, 0.8832], ["O", 0.9221, 0.1223, 0.4506], ["P", 0.1118, 0.7236, 0.3327], ["O", 0.8027, 0.0376, 0.8256], ["O", 0.7339, 0.7348, 0.4511], ["O", 0.1337, 0.5417, 0.7861], ["Mg", 0.9849, 0.2543, 0.3063], ["O", 0.4676, 0.9754, 0.3786], ["O", 0.2143, 0.594, 0.4481], ["O", 0.3232, 0.2083, 0.5873], ["P", 0.0887, 0.3999, 0.7656], ["O", 0.3487, 0.2238, 0.2637], ["O", 0.0772, 0.1522, 0.8338], ["O", 0.8969, 0.1483, 0.695], ["O", 0.7365, 0.8927, 0.7082], ["O", 0.8253, 0.8299, 0.2891], ["P", 0.8836, 0.2813, 0.6843], ["O", 0.7993, 0.561, 0.4876], ["P", 0.9769, 0.909, 0.5292], ["O", 0.9661, 0.2932, 0.8055], ["P", 0.2741, 0.1227, 0.5365], ["O", 0.0418, 0.4298, 0.2703], ["P", 0.6756, 0.5218, 0.7883], ["O", 0.975, 0.614, 0.3021], ["P", 0.8855, 0.7201, 0.8526], ["O", 0.2931, 0.8327, 0.6869], ["O", 0.5169, 0.1333, 0.4547], ["O", 0.8367, 0.0672, 0.2936], ["O", 0.5503, 0.2404, 0.3739], ["O", 0.7321, 0.2392, 0.7048], ["O", 0.9288, 0.8479, 0.8222], ["O", 0.6033, 0.5777, 0.5215], ["O", 0.9016, 0.216, 0.5328], ["O", 0.1343, 0.9881, 0.5542], ["O", 0.1429, 0.8751, 0.3254], ["O", 0.8675, 0.7436, 0.9071], ["O", 0.48, 0.1206, 0.8143], ["O", 0.1107, 0.2415, 0.6039], ["Mg", 0.7406, 0.0094, 0.5525], ["O", 0.7994, 0.4153, 0.3895], ["O", 0.204, 0.1385, 0.6677], ["P", 0.3538, 0.9612, 0.8274], ["O", 0.8871, 0.9582, 0.552], ["P", 0.2352, 0.2449, 0.623], ["P", 0.8133, 0.9939, 0.6688], ["P", 0.0693, 0.5747, 0.2672], ["O", 0.5449, 0.4742, 0.2625], ["O", 0.9995, 0.9231, 0.4764], ["O", 0.2277, 0.9632, 0.8443], ["P", 0.6766, 0.5868, 0.4677], ["O", 0.0637, 0.6255, 0.216], ["P", 0.4532, 0.2269, 0.7836], ["Mg", 0.0602, 0.5008, 0.5957], ["P", 0.1588, 0.9836, 0.3717], ["Mg", 0.9879, 0.5938, 0.7826], ["O", 0.1261, 0.3514, 0.4808], ["O", 0.9204, 0.7545, 0.5495], ["P", 0.3916, 0.8665, 0.7311], ["P", 0.2821, 0.2368, 0.3087], ["O", 0.0568, 0.7208, 0.7286], ["O", 0.9098, 0.3374, 0.6355], ["O", 0.7582, 0.9159, 0.3682], ["O", 0.4181, 0.8935, 0.8554], ["P", 0.9621, 0.2438, 0.4835], ["O", 0.6026, 0.0564, 0.5265], ["P", 0.4721, 0.0254, 0.5008], ["O", 0.7955, 0.4817, 0.2171], ["O", 0.3918, 0.3793, 0.3363], ["O", 0.5468, 0.3711, 0.8077], ["O", 0.9717, 0.6501, 0.8471], ["O", 0.3913, 0.0802, 0.535], ["O", 0.5263, 0.0132, 0.7197], ["O", 0.6533, 0.4902, 0.344], ["P", 0.4966, 0.6263, 0.5334], ["H", 0.4731, 0.3701, 0.2557], ["H", 0.7472, 0.5325, 0.2248], ["H", 0.9585, 0.5763, 0.2079], ["H", 0.768, 0.4139, 0.2438], ["H", 0.416, 0.6903, 0.8592], ["H", 0.5451, 0.9898, 0.8785], ["H", 0.8279, 0.8061, 0.911], ["H", 0.5359, 0.6935, 0.8875]]}, "structure_after_r2scan": {"lattice_angstrom": [[11.0, 0.0, 0.0], [-5.5, 9.526, 0.0], [0.0, 0.0, 27.62]], "sites_fractional": [["Mo", 0.1539, 0.6831, 0.0633], ["S", 0.8205, 0.3496, 0.0066], ["S", 0.8214, 0.3503, 0.1195], ["Mo", 0.3207, 0.0166, 0.0634], ["S", 0.9877, 0.6836, 0.0066], ["S", 0.9867, 0.684, 0.1191], ["Mo", 0.1542, 0.1833, 0.0635], ["S", 0.8213, 0.8512, 0.0081], ["S", 0.8206, 0.8496, 0.1204], ["Mo", 0.3208, 0.5166, 0.063], ["S", 0.987, 0.1824, 0.0072], ["S", 0.9881, 0.1843, 0.1203], ["Mo", 0.4871, 0.8498, 0.0635], ["S", 0.154, 0.5167, 0.0066], ["S", 0.1547, 0.5166, 0.1196], ["Mo", 0.4871, 0.3499, 0.0631], ["S", 0.1542, 0.0168, 0.0068], ["S", 0.1543, 0.0168, 0.1201], ["Mo", 0.6538, 0.6835, 0.0634], ["S", 0.3203, 0.3495, 0.0067], ["S", 0.321, 0.3503, 0.1198], ["Mo", 0.8207, 0.017, 0.0642], ["S", 0.4877, 0.6838, 0.0066], ["S", 0.4869, 0.6829, 0.1199], ["Mo", 0.6539, 0.1835, 0.0635], ["S", 0.3208, 0.8501, 0.0068], ["S", 0.32, 0.8495, 0.12], ["Mo", 0.8205, 0.5168, 0.063], ["S", 0.4873, 0.183, 0.0067], ["S", 0.4872, 0.1837, 0.12], ["Mo", 0.9877, 0.8504, 0.0634], ["S", 0.6538, 0.5171, 0.0065], ["S", 0.6536, 0.5168, 0.1194], ["Mo", 0.9877, 0.3501, 0.0632], ["S", 0.6544, 0.0169, 0.0076], ["S", 0.6532, 0.0168, 0.1204], ["O", 0.4391, 0.5386, 0.5831], ["Mg", 0.1117, 0.0183, 0.8027], ["P", 0.8096, 0.9136, 0.3186], ["O", 0.7266, 0.6078, 0.8412], ["P", 0.5562, 0.1044, 0.4016], ["P", 0.3822, 0.5341, 0.6361], ["P", 0.8613, 0.2989, 0.3999], ["P", 0.9525, 0.172, 0.8372], ["Mg", 0.8863, 0.9229, 0.4251], ["P", 0.5655, 0.1627, 0.6961], ["O", 0.3513, 0.3768, 0.6499], ["O", 0.2492, 0.5363, 0.6376], ["O", 0.2751, 0.198, 0.4931], ["O", 0.195, 0.5468, 0.5417], ["O", 0.4986, 0.1514, 0.6502], ["O", 0.202, 0.6785, 0.2852], ["O", 0.3169, 0.9006, 0.7755], ["O", 0.0971, 0.874, 0.6595], ["P", 0.2297, 0.5159, 0.493], ["O", 0.2184, 0.9314, 0.4073], ["O", 0.9465, 0.9785, 0.6534], ["O", 0.9051, 0.1802, 0.8914], ["O", 0.7913, 0.4913, 0.775], ["O", 0.5011, 0.6309, 0.6672], ["Mg", 0.5758, 0.7123, 0.7285], ["O", 0.7404, 0.0009, 0.6252], ["O", 0.308, 0.1841, 0.779], ["O", 0.9388, 0.5317, 0.5581], ["O", 0.2775, 0.0982, 0.3382], ["O", 0.9168, 0.3386, 0.4522], ["O", 0.0621, 0.6912, 0.4848], ["O", 0.0275, 0.9706, 0.3701], ["O", 0.6257, 0.5853, 0.7571], ["O", 0.6451, 0.0767, 0.8899], ["P", 0.6865, 0.3579, 0.3458], ["Mg", 0.2179, 0.764, 0.4397], ["P", 0.9443, 0.628, 0.5195], ["O", 0.588, 0.4625, 0.4394], ["O", 0.0609, 0.9889, 0.7341], ["O", 0.7204, 0.1529, 0.4028], ["O", 0.3878, 0.5411, 0.4971], ["O", 0.4356, 0.7685, 0.745], ["O", 0.1333, 0.6652, 0.3769], ["O", 0.5337, 0.6232, 0.3317], ["P", 0.119, 0.7527, 0.683], ["O", 0.9593, 0.2979, 0.3643], ["O", 0.3703, 0.8801, 0.4851], ["O", 0.1542, 0.2143, 0.3], ["O", 0.5668, 0.7766, 0.5408], ["O", 0.0809, 0.6448, 0.6464], ["O", 0.9697, 0.3852, 0.7246], ["O", 0.1706, 0.3411, 0.7481], ["O", 0.4793, 0.6578, 0.8439], ["P", 0.0762, 0.9936, 0.6815], ["O", 0.7367, 0.9065, 0.9086], ["P", 0.5319, 0.4964, 0.3172], ["O", 0.7193, 0.3148, 0.2995], ["O", 0.536, 0.2458, 0.737], ["P", 0.7552, 0.0331, 0.8848], ["O", 0.9385, 0.1209, 0.4489], ["P", 0.1138, 0.7009, 0.3279], ["O", 0.8004, 0.04, 0.8269], ["O", 0.7509, 0.731, 0.4528], ["O", 0.1335, 0.5401, 0.7857], ["Mg", 0.9949, 0.2371, 0.3025], ["O", 0.4744, 0.9661, 0.3807], ["O", 0.2295, 0.5907, 0.449], ["O", 0.3325, 0.2173, 0.5846], ["P", 0.0844, 0.3977, 0.7653], ["O", 0.3651, 0.2209, 0.2575], ["O", 0.0753, 0.1542, 0.8344], ["O", 0.8914, 0.1457, 0.6953], ["O", 0.7365, 0.8904, 0.7082], ["O", 0.8165, 0.801, 0.293], ["P", 0.8829, 0.2806, 0.6835], ["O", 0.8022, 0.5483, 0.4899], ["P", 0.989, 0.9087, 0.5276], ["O", 0.9639, 0.2941, 0.8062], ["P", 0.2835, 0.1248, 0.5352], ["O", 0.0507, 0.4114, 0.2671], ["P", 0.6821, 0.5242, 0.7921], ["O", 0.972, 0.5825, 0.303], ["P", 0.8893, 0.7296, 0.8549], ["O", 0.2919, 0.8392, 0.6896], ["O", 0.5227, 0.1296, 0.4548], ["O", 0.8455, 0.047, 0.2923], ["O", 0.558, 0.2315, 0.3731], ["O", 0.729, 0.2408, 0.6997], ["O", 0.9286, 0.8504, 0.8212], ["O", 0.6145, 0.5771, 0.5227], ["O", 0.9018, 0.2082, 0.53], ["O", 0.1446, 0.9916, 0.5544], ["O", 0.129, 0.8475, 0.3213], ["O", 0.8726, 0.7611, 0.9083], ["O", 0.48, 0.1246, 0.8176], ["O", 0.1159, 0.2422, 0.6033], ["Mg", 0.7445, 0.0017, 0.5513], ["O", 0.8088, 0.4056, 0.3856], ["O", 0.208, 0.1288, 0.6633], ["P", 0.3529, 0.9658, 0.8302], ["O", 0.8949, 0.9532, 0.5502], ["P", 0.2405, 0.2439, 0.6216], ["P", 0.8123, 0.9918, 0.6689], ["P", 0.0603, 0.5493, 0.2616], ["O", 0.5509, 0.4716, 0.2627], ["O", 0.017, 0.9254, 0.4752], ["O", 0.2252, 0.9675, 0.8451], ["P", 0.6859, 0.5816, 0.4688], ["O", 0.0253, 0.5851, 0.2133], ["P", 0.4566, 0.2319, 0.7862], ["Mg", 0.0739, 0.5047, 0.5975], ["P", 0.1589, 0.9646, 0.365], ["Mg", 0.9937, 0.5995, 0.7876], ["O", 0.1348, 0.3489, 0.4836], ["O", 0.9366, 0.7543, 0.547], ["P", 0.3923, 0.8707, 0.7332], ["P", 0.291, 0.2194, 0.3027], ["O", 0.0575, 0.7227, 0.7322], ["O", 0.9188, 0.338, 0.6349], ["O", 0.7626, 0.9067, 0.3695], ["O", 0.4153, 0.8984, 0.8593], ["P", 0.9712, 0.24, 0.482], ["O", 0.6043, 0.0482, 0.5265], ["P", 0.4754, 0.0222, 0.501], ["O", 0.7742, 0.4734, 0.2181], ["O", 0.3967, 0.3549, 0.3345], ["O", 0.5478, 0.3757, 0.811], ["O", 0.9774, 0.6613, 0.8513], ["O", 0.4019, 0.0843, 0.5357], ["O", 0.5276, 0.017, 0.7217], ["O", 0.6581, 0.4813, 0.344], ["P", 0.5073, 0.6241, 0.5351], ["H", 0.4798, 0.3669, 0.2537], ["H", 0.7328, 0.5315, 0.2253], ["H", 0.8956, 0.5355, 0.2126], ["H", 0.75, 0.4088, 0.2463], ["H", 0.4184, 0.696, 0.8492], ["H", 0.5434, 0.997, 0.8816], ["H", 0.8228, 0.8149, 0.9118], ["H", 0.5282, 0.6728, 0.8742]]}, "definitions": "The barrier for holes is the channel's valence edge less the insulator's, and that for electrons is the insulator's conduction edge less the channel's. By our own rule, the glass's valence edge passes over one filled level for every 20 anions, which in oxides usually puts it 0.2 to 0.7 eV under the highest, and with nitrogen can put it further. Its conduction edge passes over up to as many empty levels that are spread over fewer than ten atoms.", "run_times": ["r²SCAN and HSE06 on the channel in our DFT code, 2 runs (3 to 12 atoms): 8 to 30 s each on 16 vCPUs (AMD EPYC, Intel Xeon).", "melt, quench and vibrations of the glass with PET-MAD, 6 runs (112 atoms): 2,535 to 2,893 s each on 4 vCPUs (AMD EPYC).", "r²SCAN relaxation of the glass in our DFT code, with no result: 626 s on 16 vCPUs (AMD EPYC).", "r²SCAN relaxation of the glass in our DFT code, 5 runs (112 atoms): 201 to 725 s each on 16 vCPUs (AMD EPYC).", "levels of the glass in our DFT code, once with HSE06 and twice with dielectric-dependent PBE0, 5 runs (112 atoms): 288 to 422 s each on 16 vCPUs (AMD EPYC).", "melt and quench of the film with PET-MAD, 16 runs (140 atoms): 1,125 to 2,765 s each on 4 vCPUs (AMD EPYC, Intel Xeon).", "relaxation of the sheet on the film with PET-MAD and D3, 16 runs (176 atoms): 482 to 892 s each on 4 vCPUs (AMD EPYC).", "r²SCAN+rVV10 relaxation of the stack in our DFT code, 16 runs (176 atoms): 70 to 193 s each on 16 vCPUs (AMD EPYC, Intel Xeon)."]}